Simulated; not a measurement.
{"formula": "CeMgPd", "space_group": "P-62m", "property": "magnetic moments under pressure", "method": {"name": "r²SCAN, from cells of slightly less and more volume with the shape and atoms relaxed, at 0 K", "program": "dft", "known_error": "In our tests of r²SCAN on three strongly magnetic metals, the net moment's fall with pressure was within 12% of the measured one in two of them, but three times too small in YFe₂, and in 29 crystals whose d ln m/d ln V was 1 or more, another meta-GGA found no magnetic order in half, and typically differed by a factor of two in the rest."}, "notes": ["The remaining notes are on the crystal's structure and ground state.", "r²SCAN leaves the 4f electron of trivalent Ce at the Fermi level, which can make an insulator a metal. A partly filled 4f shell has several states in r²SCAN, and a calculation can end in one that is up to 0.1 eV per atom above the lowest.", "r²SCAN can give a metal moments that are too large, or that the real one lacks, and can choose the wrong order."], "caution": "The crystal's structure or ground state is in some doubt; see the notes after the results.", "values": {"log_moment_slope_with_log_volume": 0.68, "hydrostatic_bulk_modulus_GPa": 61.5}, "structure": {"cell": {"a": 7.712, "c": 4.069}, "sites": [["Ce", "3f", 0.4179, 0, 0], ["Mg", "3g", 0.7646, 0, 0.5], ["Pd", "1a", 0, 0, 0], ["Pd", "2d", "1/3", "2/3", 0.5]], "relaxed_in": "r²SCAN", "starting_structure": "a measured one from the Crystallography Open Database"}, "ground_state": {"method": "r²SCAN", "program": "dft", "energy_above_hull_meV_per_atom": 0, "magnetic_order": "ferromagnetic", "kind_of_order_is_decided_in_this_method": false}, "notes_on_the_results": {"notes": ["With 2% less and more volume (steps of 0.02 in ln V), and the shape and atoms relaxed, in the same magnetic order, the pressure changes by +1.28 and −1.18 GPa, which is a bulk modulus of 61.5 GPa. Each 1% of volume changes a by 0.37% and c by 0.26%.", "The integral of the spin density's size, which is 0.43 μB per atom, changes by −1.37% when squeezed and by +1.33% when stretched, so d ln m/d ln V is 0.68. The net moment changes by −0.017 and +0.016 μB per formula unit.", "The remaining notes are on the crystal's structure and ground state.", "The magnetic order is undecided, since the runs disagree on how the lowest states rank.", "The magnetic order is in doubt, since the runs that ranked the orders may have filled the orbitals differently.", "An earlier run with moments ended about 33 meV per atom below the ground state that is given, in a state of the electrons that the final runs didn't find again. So the crystal's energy is probably too high by about that, and the differences between its magnetic orders are in doubt."]}, "run_times": {"this_property": ["r²SCAN relaxation in a fixed cell, 5 runs (9 atoms, 588 k-points, spin-polarised): from 2.3 min (2 steps) to 3.4 min (3 steps) on 16 vCPUs (AMD EPYC), summing to 15 min."]}}